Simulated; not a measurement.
{"formula": "WMoTeSeS2", "space_group": "P3m1", "property": "orbital make-up of the electronic states", "method": {"name": "r²SCAN+rVV10, with Löwdin's projections of the states", "program": "our DFT code", "known_error": "In our tests on 61 crystals, our DFT code and VASP agreed within 0.05 eV on a centre and 1 point on a share nine times in ten, but another choice of orbitals often changes a share by 10 to 60% of itself, and typically moves a centre by 0.1 eV, or by 0.3 for an early metal's d and 0.7 for a metal's p."}, "notes": ["Our DFT code projects the states on free atoms' orbitals, made orthogonal by Löwdin's method, and our own script averages over energy, so counts and shares are approximate.", "A shell's centre is the mean energy of the middle 80% of its filled states, over all its element's atoms, and its marks are the means around their 10% and 90% points. Its count includes its share of the bonds, so a formally empty shell has one too.", "Energies are from the Fermi level, and states are counted down to −17 eV. A shell may have gaps between its marks, so its centre is a mean and needn't be a level. Weight in a distant band can pull a mark far out, and the centre too.", "Densities of states are of both spins, and are converged to about 5%, except beside narrow peaks and in dips. Those at the Fermi level are averaged over about 0.1 eV, so beside a steep edge they take in its tail.", "The rest of the states lies in shells that aren't named, such as most elements' outer s, or in no orbital, as between the atoms. Most metals' empty p shells aren't projected on, so their neighbours' counts and shares take in part of that weight.", "These states are calculated without spin–orbit coupling, which would split Se 4p, Te 5p and W 5d."], "caution": "The crystal's structure or ground state is in some doubt; see the notes after the results.", "values": {"filled_shells": {"W 5d": {"electrons_per_atom": 5.1, "centre_eV": -3.56, "lower_mark_eV": null, "upper_mark_eV": -0.9}, "Mo 4d": {"electrons_per_atom": 5.2, "centre_eV": -3.78, "lower_mark_eV": null, "upper_mark_eV": -1.4}, "Te 5s": {"electrons_per_atom": 1.8, "centre_eV": -11.58, "lower_mark_eV": -13.5, "upper_mark_eV": -5.6}, "Te 5p": {"electrons_per_atom": 4.1, "centre_eV": -3.64, "lower_mark_eV": -6.9, "upper_mark_eV": -0.8}, "Se 4p": {"electrons_per_atom": 4.2, "centre_eV": -3.91, "lower_mark_eV": -6.1, "upper_mark_eV": -1.8}, "S 3p": {"electrons_per_atom": 4.3, "centre_eV": -4.69, "lower_mark_eV": -6.9, "upper_mark_eV": -2.6}}, "states_at_the_fermi_level_per_eV_per_atom": 0.062, "mean_states_per_eV_per_atom_in_ranges_from_the_fermi_level": {"−1.5 to 0 eV": 0.28, "−0.3 to 0 eV": 0.092, "0 to 0.3 eV": 0.047, "0 to 1.5 eV": 0.54}, "shares_at_the_fermi_level_percent": {"Te 5p": 54, "Mo 4d": 28, "W 5d": 10, "S 3p": 4, "the rest": 5}, "states_at_the_fermi_level_per_eV_per_atom_of_its_element": {"W 5d": 0.036, "Mo 4d": 0.1, "Te 5s": 0.0, "Te 5p": 0.2, "Se 4p": 0.0, "S 3p": 0.007}}, "structure": {"cell": {"a": 3.288, "c": 26.155}, "sites": [["W", "1a", 0, 0, 0], ["W", "1b", "1/3", "2/3", 0.2579], ["Mo", "1a", 0, 0, 0.5145], ["Mo", "1b", "1/3", "2/3", 0.7569], ["Te", "1a", 0, 0, 0.1851], ["Te", "1a", 0, 0, 0.3308], ["Se", "1a", 0, 0, 0.6933], ["Se", "1a", 0, 0, 0.8204], ["S", "1b", "1/3", "2/3", 0.0583], ["S", "1b", "1/3", "2/3", 0.4564], ["S", "1b", "1/3", "2/3", 0.5726], ["S", "1b", "1/3", "2/3", 0.9417]], "relaxed_in": "r²SCAN+rVV10", "starting_structure": "a calculated one from the Alexandria database"}, "ground_state": {"method": "r²SCAN+rVV10", "program": "our DFT code", "energy_above_hull_meV_per_atom": 94, "magnetic_order": "none"}, "notes_on_the_results": {"notes": ["Part of W 5d lies far down, among the s bands, which pull its lower mark down to −8.6 eV, so that isn't given as a value.", "Part of Mo 4d lies far down, among the s bands, which pull its lower mark down to −8.6 eV, so that isn't given as a value.", "Within 1.5 eV of the Fermi level the density of states, per eV and atom and averaged over about 0.1 eV, is highest (1.17) at +1.35 eV. Within 1.5 eV of the Fermi level it is lowest (0.037) at +0.05 eV.", "The remaining notes are on the crystal's structure and ground state.", "The crystal's relaxation moved far from the starting structure.", "Another structure of this formula, one from the Materials Project in space group P3m1 too but with its atoms arranged differently, lies 35 meV per atom below the crystal.", "The ground state's bands, in r²SCAN+rVV10, touch or overlap only slightly, and that functional can close a real gap.", "Spin–orbit coupling takes the ground state's density of states at the Fermi level from 0.06 to 0.08 per eV per atom."]}, "run_times": {"this_property": ["Our DFT code, r²SCAN+rVV10 single point with density of states (12 atoms, 432 k-points, 1,587-point k-mesh for the density of states): 32 s on 16 vCPUs (AMD EPYC)."]}}